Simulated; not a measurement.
{"step": "NH2* → NH* + H*", "face": "MnP-type RhSi(011)", "about": "Part of a network of reactions for the thermal atomic layer deposition of RhSi on itself. The slab was cut from the crystal at rev-vdW-DF2's lattice (a = 5.570, b = 3.107, c = 6.393 Å), and is 7.0 Å thick, with its lowest 50% of atoms held and Si outermost. In rev-vdW-DF2 it had the lowest surface energy of 38 endings of 9 low-index faces that aren't polar, each in its smallest cell, at chemical potentials midway between those of the film's equilibria with its two neighbouring solids. In rev-vdW-DF2's tests of this slab with Cl, CO and an adatom, a finer k-mesh than the energies' moved an energy of adsorption by up to 0.02 eV (1.2%), and more held layers by 0.05 eV (3.8%), where the percentages are of those energies' mean size. The film is taken to be this form of the crystal, though it may grow in another, or be amorphous.", "method": "Plane-wave PAW DFT in our DFT code. rev-vdW-DF2 made the structures and vibrations, from starts that learned potentials proposed, and r²SCAN+rVV10, optB88-vdW and RPBE are single points on those structures. optB88-vdW is close kin to rev-vdW-DF2, so their agreement shows little, and RPBE has no dispersion, so it binds large fragments too weakly. A star marks what is adsorbed. Each fragment is alone in its cell on a clean face, where a film that grows is crowded and rough. Energies are electronic, with no zero-point energy unless they say so. The slab is Rh48Si48, with its lowest 48 atoms held, in a cell of 1.58 nm² by 22.5 Å, with a dipole correction. Its k-mesh is 2×2 shifted for structures and 2×2 shifted for energies, which are extrapolated from a Gaussian smearing of 0.2 eV. Each energy had a search for lower electronic states. rev-vdW-DF2's also tested for a magnet, and the other methods have spin only where it found one. Wavenumbers are with the slab held still, so by the reduced mass the stretch of a bond to one of its atoms is too low, by up to about half where that atom is much the lighter. Reactants and products are each at their lowest found, and apart, from runs that aren't among those timed here. Atoms count as bonded within 1.22 times the sum of their covalent radii plus 0.1 Å, and hollows of different stacking aren't told apart.", "search": "The learned potential PET-MAD began 18 scans and 40 guesses with the bonds half made, and refined the lowest, which it also tried at 24 other places. Another learned potential climbed from 32 copies of the lowest tops. DFT tried 2 of the lowest paths, and a lower one may exist. Moves between sites and conformers are taken to be faster than the step. One calculator jumped between all these structures, which is the likely cause of any warning on its trajectory's energy.", "known_errors": ["Against 15 barriers of small molecules on Ru, Rh, Ir and NiAl, derived from measurements (three are those of functionals that match molecular beams, one of them RPBE), the mean absolute error was 0.41 eV (46% of the mean size) in rev-vdW-DF2, 0.50 (55%) in r²SCAN+rVV10, 0.35 (39%) in optB88-vdW and 0.16 (18%) in RPBE. On average rev-vdW-DF2 put the 7 from the gas 0.56 eV (77%) too low, the 5 splittings on the surface 0.29 eV (31%) too low and the 3 recombinations 0.28 eV (22%) too high. In rev-vdW-DF2, 29 differences between them of over 0.2 eV (0.87 on average) were 58% off, and 86% had the right sign. So rev-vdW-DF2 missed our pass mark (0.2 eV and 25%, with differences under 50% off and 85% right in sign). RPBE met it. Trends between faces are barely tested. No measured case had a halogen, a precursor or a large ligand, or was on Mo or a silicide.", "A random 162 steps were searched again on PET-MAD alone, about three times as hard and from another seed. In rev-vdW-DF2 its top was over 0.1 eV lower (about 14% of a typical barrier) in 24, and that much higher in 11. Only 10 of the lower ones were converged saddles that lead to the products, and those were at most 0.5 eV lower.", "As a test of the program alone, VASP made r²SCAN+rVV10 single points on the same structures for 1099 steps of smaller fragments without spin. Its barriers differed from our DFT code's by a mean 0.004 eV (0.6% of their mean size), and by at most 0.03."], "outcome": "The top is a saddle that was converged on DFT's forces, with a negative curvature along its mode. DFT relaxations from its two sides gave the structures before and after it. Those could stop at 0.05 eV/Å, so either may be a shelf and no true minimum.", "top_above_the_reactants_eV": {"rev-vdW-DF2": 1.81, "r²SCAN+rVV10": 1.96, "optB88-vdW": 1.88, "RPBE": 2.0, "range": "0.19 eV, 10% of their mean size (0.15 eV without RPBE)"}, "reaction_energy_eV": {"rev-vdW-DF2": 1.25, "r²SCAN+rVV10": 1.32, "optB88-vdW": 1.23, "RPBE": 1.38, "range": "0.15 eV, 12% of their mean size (0.09 eV without RPBE)", "signs": "agree"}, "rates": {"about": "By transition-state theory, at kT/h over the highest in free energy of the top and the two sides, with no tunnelling, diffusion or count of equivalent paths. Where two fragments meet, a constant is per site, and is to be multiplied by both coverages. The adsorbate's atoms vibrate harmonically on a rigid slab, with imaginary modes and those under 50 cm⁻¹ raised to that, which understates the entropy of what is loosely bound.", "°C": [200, 300, 400], "forward": {"rev-vdW-DF2_zero_point_change_to_the_top_eV": -0.19, "rev-vdW-DF2_prefactor_over_the_top_at_300_°C_per_s": "1.6e+12", "log10_rate_constant_per_s": {"rev-vdW-DF2": [-5.0, -2.0, 0.1], "r²SCAN+rVV10": [-6.7, -3.3, -1.0], "optB88-vdW": [-5.8, -2.6, -0.4], "RPBE": [-7.0, -3.7, -1.3], "range": [2.0, 1.7, 1.4], "range_without_RPBE": [1.7, 1.3, 1.1]}}, "backward": {"rev-vdW-DF2_zero_point_change_to_the_top_eV": -0.1, "rev-vdW-DF2_prefactor_over_the_top_at_300_°C_per_s": "9.4e+12", "log10_rate_constant_per_s": {"rev-vdW-DF2": [8.1, 9.0, 9.6], "r²SCAN+rVV10": [7.1, 8.2, 8.9], "optB88-vdW": [7.0, 8.1, 8.9], "RPBE": [7.4, 8.4, 9.2], "range": [1.1, 0.9, 0.7], "range_without_RPBE": [1.1, 0.9, 0.7]}}}, "in_rev-vdW-DF2": {"apart": {"NH2*": "N to 1 Si", "H*": "H to 1 Si", "NH*": "N to 1 Rh and 1 Si"}, "along_the_path": {"before": {"eV_against_the_top_on_the_structures_mesh": -1.55, "parting_N1–H2_Å": 1.02, "bonded": "N to 1 Rh and 1 Si"}, "top": {"eV_against_the_top_on_the_structures_mesh": 0.0, "parting_N1–H2_Å": 1.6, "bonded": "N to 1 Rh and 1 Si; H to 2 Rh"}, "after": {"eV_against_the_top_on_the_structures_mesh": -0.32, "parting_N1–H2_Å": 2.46, "bonded": "N to 1 Rh and 1 Si; H to 2 Rh"}}, "at_the_top": {"bonds_to_the_slab_Å": {"N1–Si(s)": [1.73], "N1–Rh(s)": [2.24], "H2–Rh(s)": [1.85, 1.96]}, "own_bonds_Å": {"N1–H3": 1.03}, "bader_charge_e": -0.91, "bader_charges_e": {"N1": -1.39, "H2": 0.12, "H3": 0.37}, "work_function_eV": {"clean": 4.84, "with_it": 4.77}, "d_band_centre_of_the_bonded_atoms_when_clean_eV": -2.06, "largest_move_of_a_slab_atom_Å": 0.21, "wavenumbers_cm-1": "1051i 226 291 560 626 698 823 945 3387", "structure_Å": "N1 0.00 0.00 1.27; H2 0.91 -1.12 0.59; H3 -0.60 -0.30 2.05; Rh(s) -0.68 -1.09 -0.57; Si(s) -0.44 1.30 0.21; Rh(s) 1.93 -2.05 -0.65"}}, "run_times": ["a search for a fragment's poses with the learned potential PET-MAD (99 atoms): 110 s on 16 vCPUs (AMD EPYC).", "a search for a step's saddles with the learned potential PET-MAD (99 atoms): 1,976 s on 16 vCPUs (Intel Xeon).", "rev-vdW-DF2 search for a saddle and its ends in our DFT code, with the learned potential PET-MAD choosing the steps (99 atoms): 725 s on 16 vCPUs (AMD EPYC).", "rev-vdW-DF2 relaxation of a slab in our DFT code (96 atoms): 34 s on 16 vCPUs (AMD EPYC).", "rev-vdW-DF2 single point on a slab in our DFT code, with a search for lower electronic states, 3 runs (96 to 99 atoms): 20 to 319 s each on 16 vCPUs (AMD EPYC).", "r²SCAN+rVV10 single point on a slab in our DFT code, with a search for lower electronic states, 2 runs (96 to 99 atoms): 98 to 122 s each on 16 vCPUs (AMD EPYC).", "optB88-vdW single point on a slab in our DFT code, with a search for lower electronic states, 2 runs (96 to 99 atoms): 34 to 42 s each on 16 vCPUs (AMD EPYC).", "RPBE single point on a slab in our DFT code, with a search for lower electronic states, 2 runs (96 to 99 atoms): 19 to 22 s each on 16 vCPUs (AMD EPYC).", "searches for saddles and their ends with a learned potential, and not DFT (99 atoms): 13 s on one shared H100.", "rev-vdW-DF2 force constants of an adsorbate by finite differences in our DFT code (99 atoms): 319 s on 16 vCPUs (AMD EPYC)."]}